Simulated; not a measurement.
{"formula": "NiCo2O6", "space_group": "Cmce", "property": "band gap and magnetic moments under pressure", "method": {"name": "r²SCAN+U+rVV10 (U = 2.4 eV on Ni and 2.3 eV on Co), from cells of slightly less and more volume with the shape and atoms relaxed, at 0 K", "program": "dft", "known_error": "In our tests of r²SCAN on nine mostly stiff crystals without moments, the gap's dE/d ln V was on average 1.0 eV from the measured one and its dE/dP 7 meV per GPa, though a soft crystal's error per GPa can be many times that, and those tests say nothing of a magnet's slopes."}, "notes": ["Its molecules, chains or layers are only weakly bound to one another, so the modulus, and any slope per GPa, is rough.", "The remaining notes are on the crystal's structure and ground state.", "In our tests on oxides, the gap in r²SCAN with a U missed measured ones by 0.5 eV on average, and was about as often too wide as too narrow.", "r²SCAN+U+rVV10 can choose the wrong magnetic order, or give one to a crystal that really has none."], "caution": "Some of these results are doubtful; see the notes after them.", "structure": {"cell": {"a": 8.4, "b": 4.828, "c": 8.818}, "sites": [["Ni", "4a", 0, 0, 0], ["Co", "8d", 0.3334, 0, 0], ["O", "8f", 0, 0.1674, 0.3944], ["O", "16g", 0.166, 0.1657, 0.1057]], "relaxed_in": "r²SCAN+U+rVV10 (U = 2.4 eV on Ni and 2.3 eV on Co)", "starting_structure": "a calculated one from the Materials Project"}, "values": {"gap_slope_with_pressure_meV_per_GPa": -54.8, "gap_slope_with_log_volume_eV": 2.43, "least_direct_gap_slope_with_log_volume_eV": 2.03, "log_moment_slope_with_log_volume": 0.25, "hydrostatic_bulk_modulus_GPa": 44.3}, "ground_state": {"method": "r²SCAN+U+rVV10", "program": "dft", "energy_above_hull_meV_per_atom": 188, "band_gap_eV": 1.24, "magnetic_order": "antiferromagnetic"}, "notes_on_the_results": {"notes": ["With 2% less and more volume (steps of 0.02 in ln V), and the shape and atoms relaxed, in the same magnetic order, the pressure changes by +1.00 and −0.77 GPa, which is a bulk modulus of 44.3 GPa. Each 1% of volume changes a by 0.03%, b by 0.08% and c by 0.89%.", "The r²SCAN+U+rVV10 gap changes by −50 meV when squeezed and by +47 meV when stretched, so dE/d ln V is 2.43 eV and dE/dP is −54.8 meV per GPa.", "The least direct gap changes by −42 meV when squeezed and by +39 meV when stretched, so its dE/d ln V is 2.03 eV and its dE/dP is −45.9 meV per GPa.", "The integral of the spin density's size, which is 0.29 μB per atom, changes by −0.52% when squeezed and by +0.49% when stretched, so d ln m/d ln V is 0.25.", "In this method a strain lowers the structure's energy, so it is mechanically unstable, and these results are for it with its symmetry kept."]}, "run_times": {"this_property": ["r²SCAN+U+rVV10 relaxation in a fixed cell, 6 runs (18 atoms, 256 k-points, spin-polarised): from 36 s to 2.1 min (both of those: 4 steps) on 16 vCPUs, summing to 5.6 min.", "r²SCAN+U+rVV10 single point with band energies, 3 runs (18 atoms, 256 k-points, bands at 47 k-points, spin-polarised): 16 to 54 s each on 16 vCPUs, summing to 86 s.", "Together these used 1.9 vCPU-hours."]}}